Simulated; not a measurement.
{"formula": "Ti2VPt", "space_group": "P4/mmm", "property": "relaxed structure and formation energy", "method": {"name": "r²SCAN", "program": "dft", "known_error": "On magnetic metals in our tests, it missed measured formation enthalpies by 0.08 eV per atom and volumes by 2% on average. Its competing phases and elements may have used any of our builds. Put on one zero, their energies agreed within 0.13 meV per atom in nine of ten, but about one magnetic run in fifty ended in another state."}, "notes": ["A learned potential took the relaxation's first steps, and DFT finished it. No distortion of lower symmetry was looked for, except any that an order of spins or orbitals brings, so the crystal may be unstable against one.", "The values with spin–orbit coupling rest on a further run, with no atom moved and the spins started along c. All the others leave it out.", "The hull is built from a list of measured and predicted phases of these elements, in the same method. Most of those were relaxed by a learned potential and then loosely by DFT, which in a few left the potential's cell as it was.", "In our tests the cohesive energies of 22 transition metals missed by 0.4 eV per atom on average, and a compound carries its elements' errors in proportion.", "The states at the Fermi level are averaged over about 0.1 eV.", "The formation energy is relative to ω-Ti (lower in r²SCAN than its usual form), bcc V and fcc Pt.", "r²SCAN can give a metal moments that are too large, or that the real one lacks, and can choose the wrong order."], "caution": "Some of these results are doubtful; see the notes after them.", "structure": {"cell": {"a": 3.152, "c": 6.19}, "sites": [["Ti", "2g", 0, 0, 0.2442], ["V", "1c", 0.5, 0.5, 0], ["Pt", "1d", 0.5, 0.5, 0.5]], "relaxed_in": "r²SCAN", "before_relaxation": {"source": "a calculated one from the Alexandria database", "space_group": "P4/mmm", "cell": {"a": 3.133, "c": 6.245}, "sites": [["Ti", "2g", 0, 0, 0.2413], ["V", "1c", 0.5, 0.5, 0], ["Pt", "1d", 0.5, 0.5, 0.5]]}}, "values": {"formation_energy_eV_per_atom": -0.586, "energy_above_hull_meV_per_atom": 54, "cohesive_energy_eV_per_atom": 5.52, "band_gap_eV": 0.0, "states_at_fermi_level_per_eV_per_atom": 0.69, "unenhanced_sommerfeld_coefficient_mJ_per_K2_per_mol_of_atoms": 1.62, "density_g_per_cm3": 9.23, "volume_Å3_per_atom": 15.38, "magnetic_order": "antiferromagnetic", "kind_of_order_is_decided_in_this_method": true, "net_moment_μB_per_formula_unit": 0.0, "formation_energy_with_spin_orbit_eV_per_atom": -0.582, "band_gap_with_spin_orbit_eV": 0.0, "states_at_fermi_level_with_spin_orbit_per_eV_per_atom": 0.69, "dimensions_of_bonding": 3, "is_polar": false, "nearest_neighbours_Å": {"Ti–V": 2.69, "Ti–Pt": 2.73}, "neighbours": {"Ti": "4 V at 2.69 Å, 4 Pt at 2.73 Å and 6 Ti (1 at 3.02, 4 at 3.15 and 1 at 3.17 Å)", "V": "8 Ti at 2.69 Å, 2 Pt at 3.10 Å and 4 V at 3.15 Å", "Pt": "8 Ti at 2.73 Å, 2 V at 3.10 Å and 4 Pt at 3.15 Å"}, "lowest_mixture_of_other_formulas": [{"formula": "Ti3V3Pt2", "space_group": "R32", "share_of_atoms": 0.667, "formation_energy_eV_per_atom": -0.61, "structure_is_from": "OQMD"}, {"formula": "Ti3Pt", "space_group": "Pm-3n", "share_of_atoms": 0.333, "formation_energy_eV_per_atom": -0.694, "structure_is_from": "the Materials Project"}], "energy_above_that_mixture_meV_per_atom": 52}, "notes_on_the_results": {"notes": ["The crystal lies 54 meV per atom above another structure of this formula, one from OQMD in space group Ama2. That structure has a formation energy of −0.639 eV per atom and 15.2 Å³ per atom, and is listed with 8 atoms in its primitive cell. On its own mesh of k-points, that structure's gap is zero in r²SCAN.", "In its magnetic order, a distortion shifts atoms by up to 0.04 Å, which is averaged out in the structure that is given."]}, "run_times": {"relaxation_and_ground_state": ["The learned potential PET-OMat, first guess at the structure, which DFT may not use (4 atoms): 5 s on 4 vCPUs (AMD EPYC).", "r²SCAN single point, 13 runs: from 7 s (4 atoms, 150 k-points, spin-polarised) to 46 s (8 atoms, 726 k-points, spin-polarised) on 4 vCPUs (Intel Xeon), summing to 4.2 min.", "r²SCAN single point, 6 runs (spin-polarised): from 10 s (8 atoms, 720 k-points) to 1.9 min (16 atoms, 1,152 k-points) on 16 vCPUs, summing to 4.8 min.", "r²SCAN relaxation (4 atoms, 576 k-points, spin-polarised, 6 steps): 24 s on 4 vCPUs (Intel Xeon).", "r²SCAN relaxation, 8 runs (spin-polarised): from 24 s (4 atoms, 3,388 k-points, 6 steps) to 5.8 min (16 atoms, 1,152 k-points, 5 steps) on 16 vCPUs (Intel Xeon), summing to 12 min.", "r²SCAN single point with band energies (16 atoms, 1,152 k-points, bands at 164 k-points, spin-polarised): 2.4 min on 16 vCPUs (Intel Xeon).", "r²SCAN single point with density of states (16 atoms, 105 k-points, 840-point k-mesh for the density of states, spin-polarised): 62 s on 16 vCPUs (Intel Xeon).", "r²SCAN+SOC single point with density of states (16 atoms, 105 k-points, 840-point k-mesh for the density of states): 3.2 min on 16 vCPUs (Intel Xeon).", "Together these used 6.5 vCPU-hours."]}}